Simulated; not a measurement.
{"formula": "Rb2PuF5", "space_group": "Pnma", "property": "relaxed structure and formation energy", "method": {"name": "r²SCAN+U (U = 1 eV on Pu)", "program": "dft", "known_error": "On 18 oxides and halides of Np and Pu in our tests, each left out of the fit of its elements' energies, it missed measured formation enthalpies by 0.04 eV per atom on average, but, partly against estimated enthalpies, it put some halides 0.05 to 0.27 too low."}, "notes": ["A learned potential took the relaxation's first steps, and DFT finished it. No distortion of lower symmetry was looked for, except any that an order of spins or orbitals brings, so the crystal may be unstable against one.", "The values with spin–orbit coupling rest on a further run, with no atom moved and the spins started along c. All the others leave it out.", "The hull is built from a list of measured and predicted phases of these elements, in the same method. Most of those were relaxed by a learned potential and then loosely by DFT, which in a few left the potential's cell as it was.", "The energies of the metals with a U, and of O₂, F₂ and Cl₂, each have a shift that is fitted to measured formation enthalpies.", "The density takes Pu's mass number as 244.", "A label such as F1 counts that element's sites, in the structure's order.", "The formation energy is relative to bcc Rb, Pu's fitted energy and F₂'s fitted energy.", "Our list of phases has no other structure of this formula, so none was compared.", "The moments on plutonium are the spins alone, without the orbital moment, which opposes the spin and is usually as large or larger. The real moments on plutonium, and their order, may be quite different, or they may vanish. With five 5f electrons plutonium's real moment is about 1 μB at most, and with six it is zero, so a larger spin here doesn't mean a larger real moment.", "Plutonium has no stable isotope, so this crystal is radioactive.", "The formation energy isn't corrected for spin–orbit coupling.", "In our tests on NpO₂ and PuO₂, the gap in r²SCAN+U was 0.9 to 1.4 eV too narrow (against the measured gaps in McCleskey et al., J. Appl. Phys. 113, 013515, 2013).", "With spin–orbit coupling a gap in r²SCAN+U is usually too narrow, so it needn't be nearer the real one than the gap without.", "r²SCAN+U can choose the wrong magnetic order, or give one to a crystal that really has none."], "caution": "Some of these results are doubtful; see the notes after them.", "structure": {"cell": {"a": 11.288, "b": 7.788, "c": 6.839}, "sites": [["Rb", "8d", 0.1691, 0.0034, 0.0394], ["Pu", "4c", 0.0013, 0.25, 0.5538], ["F", "4c", 0.0128, 0.25, 0.8923], ["F", "4c", 0.1716, 0.25, 0.3721], ["F", "4c", 0.3083, 0.25, 0.8446], ["F", "8d", 0.0746, 0.5297, 0.6499]], "relaxed_in": "r²SCAN+U (U = 1 eV on Pu)", "before_relaxation": {"source": "a calculated one from the Alexandria database", "space_group": "Pnma", "cell": {"a": 11.556, "b": 7.802, "c": 6.969}, "sites": [["Rb", "8d", 0.1692, 0.0026, 0.0343], ["Pu", "4c", 0.0007, 0.25, 0.5522], ["F", "4c", 0.0126, 0.25, 0.8874], ["F", "4c", 0.1673, 0.25, 0.3731], ["F", "4c", 0.3122, 0.25, 0.8461], ["F", "8d", 0.0753, 0.53, 0.6462]]}}, "values": {"formation_energy_eV_per_atom": -3.592, "energy_above_hull_meV_per_atom": 0, "band_gap_eV": 2.08, "gap_is_direct": true, "least_direct_gap_eV": 2.08, "density_g_per_cm3": 5.63, "volume_Å3_per_atom": 18.79, "magnetic_order": "antiferromagnetic", "kind_of_order_is_decided_in_this_method": true, "net_moment_μB_per_formula_unit": 0.0, "band_gap_with_spin_orbit_eV": 1.92, "dimensions_of_bonding": 3, "is_polar": false, "nearest_neighbours_Å": {"Pu–F": 2.29, "Rb–F": 2.8}, "neighbours": {"Rb": "9 F (8 at 2.80 to 3.00 and 1 at 3.48 Å)", "Pu": "7 F at 2.29 to 2.42 Å", "F1": "1 Pu at 2.32 Å and 4 Rb (2 at 2.80 and 2 at 2.89 Å)", "F2": "1 Pu at 2.29 Å and 4 Rb (2 at 2.90 and 2 at 2.98 Å)", "F3": "1 Pu at 2.29 Å and 4 Rb (2 at 2.82 and 2 at 2.88 Å)", "F4": "2 Pu at 2.37 and 2.42 Å (112° apart) and 3 Rb (1 at 2.88, 1 at 3.00 and 1 at 3.48 Å)"}, "shortest_distances_of_other_pairs_Å": {"Rb–Rb": 3.84, "Rb–Pu": 3.92, "Pu–Pu": 3.96}, "lowest_mixture_of_other_formulas": [{"formula": "RbPuF4", "space_group": "Pnma", "share_of_atoms": 0.75, "formation_energy_eV_per_atom": -3.809, "structure_is_by_analogy": true}, {"formula": "RbF", "space_group": "Fm-3m", "share_of_atoms": 0.25, "formation_energy_eV_per_atom": -2.881, "structure_is_from": "the Materials Project"}], "energy_above_that_mixture_meV_per_atom": -15}, "notes_on_the_results": {"notes": ["The lowest orders that were compared lie within 1 meV per magnetic atom of each other, so in this method the crystal would order only below about 10 K, if at all, unless other pairs of spins couple more strongly.", "Through its 7 F, Pu shares edges with 2 Pu. That count leaves out Rb.", "The relaxed crystal is itself among the listed phases, one from Alexandria.", "Occupations of the f shells' natural orbitals, out of 1 for each spin, with U = 1 eV on Pu: Pu, majority 0.99 × 5, 0.06, 0.04 and minority 0.05, 0.03, 0.02 × 3, 0.01 × 2. These 5f orbitals are found without spin–orbit coupling, which would mix them, so the real states are combinations of them.", "The electrons with a U may settle in several states, and this is the lowest that a search found in this cell.", "The band gap is direct, at Γ. The valence bands are as high at the zone-boundary point k = (0, 0.5, 0), to within 0.01 eV. The conduction bands are as low at the zone-boundary point k = (0, 0, 0.5), to within 0.01 eV. Here k is in the reciprocal axes of the conventional cell.", "Its band edges weren't searched for again with spin–orbit coupling, so its gap with that may be too wide."]}, "run_times": {"relaxation_and_ground_state": ["The learned potential PET-OMat, first guess at the structure, which DFT may not use (32 atoms): 6 s on 4 vCPUs (AMD EPYC).", "r²SCAN+U single point, 13 runs (32 atoms, spin-polarised): from 1.7 min (12 k-points, light settings) to 6.7 min (18 k-points) on 4 vCPUs (Intel Xeon), summing to 39 min.", "r²SCAN+U single point, 12 runs (spin-polarised): from 19 s (64 atoms, 6 k-points, light settings) to 4.0 min (32 atoms, 72 k-points) on 16 vCPUs, summing to 12 min.", "r²SCAN+U search for the lowest filling of the orbitals, 2 runs (32 atoms, 8 k-points, spin-polarised, light settings): 98 s to 2.8 min each on 4 vCPUs (Intel Xeon).", "r²SCAN+U relaxation (32 atoms, 18 k-points, spin-polarised, 6 steps): 1.8 min on 16 vCPUs (AMD EPYC).", "r²SCAN+U single point with band energies, 3 runs (32 atoms, spin-polarised): from 84 s (12 k-points, bands at 13 k-points) to 6.7 min (72 k-points, bands at 55 k-points) on 16 vCPUs (Intel Xeon), summing to 11 min.", "r²SCAN+U+SOC single point with band energies (32 atoms, 12 k-points, bands at 13 k-points): 15 min on 16 vCPUs (Intel Xeon).", "Together these used 14 vCPU-hours."]}}